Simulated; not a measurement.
{"molecule": "W(OH)3", "what": "How trihydroxotungsten ionises, takes up an electron and breaks into ions, in the gas", "formula": "H3O3W", "ligands": {"OH": "hydroxo"}, "about": "Each species is calculated as one molecule in vacuum, in its lowest form found. Molecules are chosen to fill series, and some have never been made.", "series": ["The ions of M(OH)3, in the gas", "The ions of WX3, in the gas", "The ions of WF₃₋ₙ(OH)ₙ, in the gas", "The ions of WCl₃₋ₙ(OH)ₙ, in the gas", "The ions of W(OH)ₙ, in the gas", "Ions by the loss of OH from M(OH)3, in the gas", "Ions by the loss of X from WX3, in the gas", "Ions by the loss of OH from W(OH)ₙ, in the gas"], "method": {"program": "PySCF 2.15.1, with density fitting. Our own code converges most of its orbitals, by direct minimisation, moves the atoms, and does some of its sums in a faster order.", "structures": "Relaxed in ωB97X-D3(BJ) and def2-TZVP (def2-SVP on C and H past 12 atoms), with core potentials beyond Kr, and with diffuse s and p functions for an anion. Differences of its forces gave the harmonic vibrations. Hirshfeld's charges and spins rest on spherical, spin-restricted Hartree–Fock atoms in their ground configurations, with fractional fillings.", "search": "A neutral's shapes, conformers and spins were searched with the learned potential OrbMol-v2, and then with DFT. Each ion was relaxed in its likely spins, first in def2-SVP, from the neutral's structure, from forms that the potential proposed and, with up to 8 atoms, from stretched and bent ones. It's the lowest form that any start reached, even if its bonds changed. Other isomers weren't searched for, and may lie lower.", "energies": "Differences of single points on those structures, with all electrons and scalar relativity (X2C), in x2c-TZVPPall with diffuse s, p and d functions (on H, x2c-TZVPall with a diffuse s). Each electronic state is the lowest found in ωB97X-D3(BJ), and the other methods start from it. Open shells are unrestricted, and so is a singlet where that was found to lower it. The main method is ωB97M-V, whose VV10 term is added after convergence, and B2GP-PLYP is a double hybrid. Each species has the spin that is lowest in ωB97M-V, unless all three other functionals put another lower. PBE0, and r²SCAN more so, tend to spread a hole or an extra electron too widely, which makes such ions too stable. An anion counts only if it holds its electron, in ωB97M-V and at its own structure, since the energy of one that doesn't depends on the basis.", "CCSD(T)": "On BHandHLYP's determinant of the same state, in x2c-QZVPPall with diffuse s to f functions (on H, x2c-TZVPPall with diffuse s and p). The empty orbitals are cut to the natural ones with fillings over about 10⁻⁴, and MP2 adds the rest. The valence is correlated, with the outer core of groups 1 to 12 and the filled d shell of groups 13 and 14. It isn't extrapolated to a complete basis.", "shared_terms": "Every method's value includes the same spin–orbit shift, from two-component X2C with Boettger's screening, in a split-valence basis, with 30% exact and 70% non-collinear Slater exchange, whose spin part is scaled where a transition metal's spin would otherwise change. In tests that scaling itself lowered a state by up to 0.14 eV (2% of an ionisation energy), and which states had it isn't recorded. The shift can also miss much of a degenerate level's lowering, which matters most in small radicals of heavy metals. Adiabatic values and thresholds are for 0 K, with the same unscaled zero-point energies. Vertical ones have none. An affinity is positive where the anion lies below the neutral.", "neutrals_whose_search_was_refined_in_PBE0-D3(BJ)_in_dft": ["OH"]}, "checks_against_measurements": ["On 24 measured vertical ionisation energies of transition metals' compounds (d⁰ and d¹⁰ halides and oxides, metallocenes and two carbonyls), ωB97M-V is off by a mean of 0.22 eV (2.3%), which passes the limit of 5% that was set beforehand, as do its trends. It had no case like this one, so this counts as unchecked.", "On 23 measured adiabatic ionisation energies of transition metals' compounds (small oxides, carbonyls, Cp compounds and three monofluorides), ωB97M-V is off by a mean of 0.22 eV (2.9%), which passes the limit of 5% that was set beforehand, as do its trends. It had no case like this one, so this counts as unchecked.", "On 36 measured adiabatic electron affinities of transition metals' compounds (mostly oxides and carbonyls, with only two halides), ωB97M-V is off by a mean of 0.20 eV (9.8%), which passes the limit of 12% that was set beforehand, as do its trends. It had no case like this one, so this counts as unchecked.", "On 14 measured vertical detachment energies (two thirds of them of metal halides' closed-shell anions), ωB97M-V is off by a mean of 0.13 eV (2.7%), but that is too few to judge. It gave no value for 1 more. Its mean signed error is -2.0%, and its largest is 0.22 eV. Its differences between related molecules are 17% off, and 5 of the 5 that are clearly not zero have the right sign. The other methods' mean errors are PBE0-D3(BJ) 11.1% on 14, r²SCAN-D4 15.0% on 14, B2GP-PLYP-D3(BJ) 5.4% on 14, CCSD(T) 1.2% on 14.", "On 16 measured thresholds of dissociative ionisation (of halomethanes, three hydrides and three carbonyls), ωB97M-V is off by a mean of 0.25 eV (2.1%), which passes the limit of 3% that was set beforehand, as do its trends. It had no case like this one, so this counts as unchecked.", "Vertical affinities and the other thresholds have no check of their own."], "check_of_the_search": "120 of these molecules, of up to 25 atoms, were drawn at random and calculated again from other starts, with twice the search. Of 63 main-group ones, 59 kept their ionisation energies and adiabatic affinity within 0.05 eV (about 0.5% of an ionisation energy), and in 1 a value changed by over 0.2 eV or only one search found the ion. Of 57 with a transition metal, 54 kept their ionisation energies and adiabatic affinity within 0.05 eV (about 0.5% of an ionisation energy), and in none a value changed by over 0.2 eV or only one search found the ion.", "check_in_a_second_code": "Psi4 1.11 repeated ωB97M-V's single points for 56 small molecules drawn at random, from its own first guess and with no search for the electronic state. Of 99 adiabatic ionisation energies and affinities, 88 agree within 0.02 eV (about 0.2% of an ionisation energy, or 1% of an affinity), and 9 differ by over 0.1 eV. In 8 of those Psi4's total energies are the higher, as they would be if it stopped in a higher state. The median difference is 0.3 meV. ", "doubts": ["Some of these results are doubtful; see the notes after them."], "ionisation": {"vertical_ionisation_energy": {"eV": {"ωB97M-V": 7.68, "PBE0-D3(BJ)": 7.7, "r²SCAN-D4": 7.55, "B2GP-PLYP-D3(BJ)": 7.59, "CCSD(T)": 7.67}, "agreement": "They agree on its sign, and span 0.15 eV (2% of ωB97M-V's).", "of_which_eV": {"spin–orbit": -0.19}}, "adiabatic_ionisation_energy": {"eV": {"ωB97M-V": 6.21, "PBE0-D3(BJ)": 6.46, "r²SCAN-D4": 6.38, "B2GP-PLYP-D3(BJ)": 6.19, "CCSD(T)": 6.3}, "agreement": "They agree on its sign, and span 0.27 eV (4% of ωB97M-V's).", "of_which_eV": {"zero-point": -0.02, "spin–orbit": -0.15}}, "the_ion's_relaxation_from_the_neutral's_structure_in_ωB97M-V_eV": -1.49, "the_orbital_that_is_emptied_in_ωB97M-V": {"percent_on": {"W 5d": 81, "O 2p": 12}, "rms_radius_Å": 1.3, "without_that_electron_it_is_a": "triplet"}}, "attachment": {"vertical_electron_affinity": {"eV": {"ωB97M-V": 0.67, "PBE0-D3(BJ)": 0.59, "r²SCAN-D4": 0.61, "B2GP-PLYP-D3(BJ)": 0.64, "CCSD(T)": 0.79}, "agreement": "They agree on its sign, and span 0.20 eV (30% of ωB97M-V's).", "of_which_eV": {"spin–orbit": -0.01}}, "adiabatic_electron_affinity": {"eV": {"ωB97M-V": 0.84, "PBE0-D3(BJ)": 0.75, "r²SCAN-D4": 0.79, "B2GP-PLYP-D3(BJ)": 0.82, "CCSD(T)": 0.98}, "agreement": "They agree on its sign, and span 0.23 eV (27% of ωB97M-V's).", "of_which_eV": {"zero-point": 0.03, "spin–orbit": -0.02}}, "anion's_vertical_detachment_energy": {"eV": {"ωB97M-V": 1.02, "PBE0-D3(BJ)": 0.91, "r²SCAN-D4": 0.93, "B2GP-PLYP-D3(BJ)": 0.98, "CCSD(T)": 1.11}, "agreement": "They agree on its sign, and span 0.20 eV (20% of ωB97M-V's).", "of_which_eV": {"spin–orbit": -0.01}}, "the_ion's_relaxation_from_the_neutral's_structure_in_ωB97M-V_eV": -0.15, "the_extra_electron's_orbital_in_the_relaxed_anion_in_ωB97M-V": {"percent_on": {"W 6s": 43, "W 5d": 39, "H 1s": 5, "beyond the free atoms' filled and partly filled shells": 10}, "rms_radius_Å": 2.3, "without_that_electron_it_is_a": "quartet"}}, "breaking": {"a_threshold_is": "The least energy that an electron has to bring, for two parts at rest in their lowest forms. An ion can appear later than that, since no barrier or rate of breaking is calculated, and attachment happens only at the molecule's resonances, which aren't calculated either. A negative threshold means that the step gives out energy. To break a bond into neutrals or an ion pair, an electron usually has to excite the molecule first, which can take several eV more than the energy given. Only the breaks that are listed were calculated, and another, such as one within a ligand or the loss of H2 or HX, may need less.", "breaks": [{"parts": [{"species": "W(OH)2", "name": "dihydroxotungsten", "spins": {"W(OH)2": "triplet", "W(OH)2⁺": "quartet", "W(OH)2⁻": "quartet"}, "in_ωB97M-V_eV": {"adiabatic ionisation energy": 7.22, "adiabatic electron affinity": 0.36}}, {"species": "OH", "name": "hydroxyl radical", "spins": {"OH": "doublet", "OH⁺": "triplet", "OH⁻": "singlet"}, "in_ωB97M-V_eV": {"adiabatic ionisation energy": 12.98, "adiabatic electron affinity": 1.7}}], "thresholds": [{"bond dissociation energy at 0 K": "W(OH)3 → W(OH)2 + OH", "eV": {"ωB97M-V": 4.08, "PBE0-D3(BJ)": 4.41, "r²SCAN-D4": 4.63, "B2GP-PLYP-D3(BJ)": 4.2, "CCSD(T)": 4.2}, "agreement": "They agree on its sign, and span 0.55 eV (13% of ωB97M-V's).", "of_which_eV": {"zero-point": -0.13, "spin–orbit": -0.04}}, {"dissociative ionisation": "e⁻ + W(OH)3 → W(OH)2⁺ + OH + 2 e⁻", "eV": {"ωB97M-V": 11.3, "PBE0-D3(BJ)": 11.23, "r²SCAN-D4": 11.23, "B2GP-PLYP-D3(BJ)": 11.22, "CCSD(T)": 11.19}, "agreement": "They agree on its sign, and span 0.11 eV (1% of ωB97M-V's).", "of_which_eV": {"zero-point": -0.12, "spin–orbit": 0.03}, "dissociation_energy_of_W(OH)3⁺_into_these_in_ωB97M-V_eV": 5.09}, {"dissociative ionisation": "e⁻ + W(OH)3 → W(OH)2 + OH⁺ + 2 e⁻", "eV": {"ωB97M-V": 17.06, "PBE0-D3(BJ)": 17.36, "r²SCAN-D4": 17.63, "B2GP-PLYP-D3(BJ)": 17.13, "CCSD(T)": 17.12}, "agreement": "They agree on its sign, and span 0.57 eV (3% of ωB97M-V's).", "of_which_eV": {"zero-point": -0.18, "spin–orbit": -0.04}, "dissociation_energy_of_W(OH)3⁺_into_these_in_ωB97M-V_eV": 10.84}, {"dissociative attachment": "e⁻ + W(OH)3 → W(OH)2⁻ + OH", "eV": {"ωB97M-V": 3.72, "PBE0-D3(BJ)": 3.92, "r²SCAN-D4": 4.11, "B2GP-PLYP-D3(BJ)": 3.85, "CCSD(T)": 3.68}, "agreement": "They agree on its sign, and span 0.43 eV (12% of ωB97M-V's).", "of_which_eV": {"zero-point": -0.19, "spin–orbit": 0.03}, "dissociation_energy_of_W(OH)3⁻_into_these_in_ωB97M-V_eV": 4.56}, {"dissociative attachment": "e⁻ + W(OH)3 → W(OH)2 + OH⁻", "eV": {"ωB97M-V": 2.38, "PBE0-D3(BJ)": 2.83, "r²SCAN-D4": 3.02, "B2GP-PLYP-D3(BJ)": 2.46, "CCSD(T)": 2.42}, "agreement": "They agree on its sign, and span 0.64 eV (27% of ωB97M-V's).", "of_which_eV": {"zero-point": -0.13, "spin–orbit": -0.04}, "dissociation_energy_of_W(OH)3⁻_into_these_in_ωB97M-V_eV": 3.22}, {"ion pair": "e⁻ + W(OH)3 → W(OH)2⁺ + OH⁻ + e⁻", "eV": {"ωB97M-V": 9.6, "PBE0-D3(BJ)": 9.65, "r²SCAN-D4": 9.62, "B2GP-PLYP-D3(BJ)": 9.48, "CCSD(T)": 9.41}, "agreement": "They agree on its sign, and span 0.24 eV (3% of ωB97M-V's).", "of_which_eV": {"zero-point": -0.11, "spin–orbit": 0.03}}]}], "notes": ["In ωB97M-V the lowest dissociative ionisation here is e⁻ + W(OH)3 → W(OH)2⁺ + OH + 2 e⁻, at 11.30 eV. It's the lowest in the other methods too.", "In ωB97M-V the lowest dissociative attachment here is e⁻ + W(OH)3 → W(OH)2 + OH⁻, at 2.38 eV. It's the lowest in the other methods too."]}, "structures": [{"species": "W(OH)3", "spin": "quartet", "⟨S²⟩_in_ωB97M-V": 3.76, "spins_relaxed": ["doublet", "quartet"], "electronic_energies_of_other_low_spins_over_this_one_eV": {"doublet": {"ωB97M-V": 0.0, "PBE0-D3(BJ)": 0.2, "r²SCAN-D4": 0.12, "B2GP-PLYP-D3(BJ)": 0.01}}, "starts_relaxed": {"by the learned potential": 66, "by DFT": 10}, "in_ωB97X-D3(BJ)": {"parts": [{"part": "W", "count": 1, "Hirshfeld_charge_e": 0.56, "Hirshfeld_spin": 2.69}, {"part": "OH", "count": 3, "distances_Å": {"W–O": 1.913}, "Hirshfeld_charge_e": -0.18, "Hirshfeld_spin": 0.1}], "angles_degrees": {"O–W–O": [120]}, "zero_point_energy_eV": 1.087, "harmonic_wavenumbers_cm⁻¹": "140 171 172 402 427 451 680 680 700 708 716 720 3852 3856 3858", "atoms_Å": "W 0.000 0.000 0.000; O -1.255 1.380 0.427; H -1.062 2.035 1.105; O -0.050 -1.661 0.947; H -0.621 -2.385 0.671; O 1.345 0.316 -1.323; H 1.171 0.192 -2.261"}}, {"species": "W(OH)3⁺", "spin": "singlet", "spins_relaxed": ["singlet", "triplet"], "electronic_energies_of_other_low_spins_over_this_one_eV": {"triplet": {"ωB97M-V": 0.45, "PBE0-D3(BJ)": 0.22, "r²SCAN-D4": 0.19, "B2GP-PLYP-D3(BJ)": 0.4}}, "starts_relaxed": {"by the learned potential": 60, "by DFT": 12}, "in_ωB97X-D3(BJ)": {"parts": [{"part": "W", "count": 1, "Hirshfeld_charge_e": 0.83}, {"part": "OH", "count": 3, "distances_Å": {"W–O": 1.779}, "Hirshfeld_charge_e": 0.06}], "angles_degrees": {"O–W–O": [120]}, "zero_point_energy_eV": 1.063, "harmonic_wavenumbers_cm⁻¹": "130 186 187 219 361 364 452 456 520 887 888 900 3856 3857 3876", "atoms_Å": "W 0.000 0.000 0.000; O -0.903 1.344 0.739; H -1.392 2.072 1.137; O -0.172 -1.648 0.646; H -0.264 -2.541 0.998; O 1.076 0.302 -1.384; H 1.659 0.468 -2.134"}}, {"species": "W(OH)3⁻", "spin": "triplet", "⟨S²⟩_in_ωB97M-V": 2.07, "spins_relaxed": ["singlet", "triplet", "quintet"], "electronic_energies_of_other_low_spins_over_this_one_eV": {"singlet": {"ωB97M-V": 0.41, "PBE0-D3(BJ)": 0.43, "r²SCAN-D4": 0.38, "B2GP-PLYP-D3(BJ)": 0.3, "note": "This is a mixture of spins (⟨S²⟩ is 1.01 in ωB97M-V), so the pure singlet's gap may differ much. It's probably about twice as large."}}, "starts_relaxed": {"by the learned potential": 84, "by DFT": 15}, "in_ωB97X-D3(BJ)": {"parts": [{"part": "W", "count": 1, "Hirshfeld_charge_e": -0.06, "Hirshfeld_spin": 1.86}, {"part": "OH", "count": 3, "distances_Å": {"W–O": 1.942}, "Hirshfeld_charge_e": -0.31, "Hirshfeld_spin": 0.05}], "angles_degrees": {"O–W–O": [120]}, "zero_point_energy_eV": 1.061, "harmonic_wavenumbers_cm⁻¹": "156 158 167 448 480 480 607 607 647 716 717 738 3728 3729 3742", "atoms_Å": "W 0.000 0.000 0.000; O -1.178 1.419 0.607; H -2.008 1.356 0.113; O 0.050 -1.691 0.954; H -0.572 -2.298 0.528; O 1.277 0.346 -1.422; H 0.870 0.088 -2.262"}}], "notes_on_the_results": {"doubts": ["The doublet of W(OH)3 lies too close to its quartet to be sure of its spin.", "In the reference determinant of B2GP-PLYP-D3(BJ), W(OH)3⁻ is a mixture of spins (⟨S²⟩ is 2.36, against 2.00 for a pure triplet), which makes B2GP-PLYP-D3(BJ) less sure.", "The methods disagree on the spin of W(OH)2: the singlet is lower in r²SCAN-D4, by up to 0.12 eV. The relaxed W(OH)2 is taken as the triplet in every method.", "In the reference determinant of B2GP-PLYP-D3(BJ), W(OH)3⁻ at the neutral's structure is a mixture of spins (⟨S²⟩ is 2.41, against 2.00 for a pure triplet), which makes B2GP-PLYP-D3(BJ) less sure."]}, "run_times": ["search over shapes, conformers and spins, with the learned potential OrbMol-v2, 2 runs (5 to 7 atoms): 38 to 54 s each on 4 vCPUs (AMD EPYC).", "ωB97X-D3(BJ) relaxations of a neutral species, with its vibrations, and its single points in four functionals and with spin–orbit coupling, and its ions at that structure, its Hartree–Fock orbitals and its dipole in small fields, in PySCF, 3 runs (2 to 7 atoms): 21 to 1,204 s each on 4 vCPUs (AMD EPYC).", "CCSD(T) in a quadruple-zeta basis, in PySCF, 6 runs (7 atoms): 233 to 1,008 s each on 16 vCPUs (AMD EPYC).", "search over the ions' shapes, conformers and spins, with the learned potential OrbMol-v2, 2 runs (5 to 7 atoms): 42 to 65 s each on 4 vCPUs (AMD EPYC).", "ωB97X-D3(BJ) relaxations of a cation, with its vibrations, and its single points in four functionals and with spin–orbit coupling, in PySCF, 3 runs (2 to 7 atoms): 16 to 870 s each on 4 vCPUs (AMD EPYC).", "ωB97X-D3(BJ) relaxations of an anion, with its vibrations, and its single points in four functionals and with spin–orbit coupling, in PySCF, 3 runs (2 to 7 atoms): 16 to 1,410 s each on 4 vCPUs (AMD EPYC).", "CCSD(T) in a quadruple-zeta basis, in PySCF, 5 runs (5 atoms): 166 to 365 s each on 8 vCPUs (AMD EPYC).", "CCSD(T) in a quadruple-zeta basis, in PySCF, 3 runs (2 atoms): 8 s each on 4 vCPUs (AMD EPYC)."]}